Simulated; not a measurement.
{"material": "HfRh₃ on Si(111)", "family": "metallic compounds on silicon and germanium", "design": {"semiconductor": "Si", "face": "(111)", "contact": "HfRh3"}, "name": "HfRh₃ on Si(111)", "semiconductor": "Si", "semiconductor_face": "(111)", "contact": "HfRh3", "contact_structure": "relaxed from COD 1537856", "contact_space_group": "Pm-3m", "spin": "none, so any magnetic order is left out", "terminating_element": null, "segregated_element": null, "method": "Periodic cells of alternating semiconductor and contact, each with two interfaces and its own orientation of the contact, which takes the strain. The learned potential PET-MAD chose each cell's endings and arrangement. Our DFT code then relaxed all but the semiconductor's middle in r²SCAN (PAW, 480 eV). A barrier joins r²SCAN's Fermi level to the bulk's HSE06 band edges through the electrostatic potential in that middle, with spin–orbit coupling in the valence edge. It and the interface energy are means of the cell's two interfaces. The interface energy is against the bulk semiconductor and the strained contact, whose strain energy is the learned potential's, at the chemical potentials given, and against the pure element for any added atoms. A relaxation has settled once its forces are under 0.12 eV/Å and the next step promises under 0.03 eV, or once they are under 0.35 eV/Å and two steps have gained under 0.03 eV.", "check_against_measurements": {"summary": "This method failed its comparison with measurements on such contacts. Against published barriers of 12 compound contacts on Si and Ge, half of them sputtered nitrides and most with one reading, it was 0.30 eV off (root mean square). The difference between two contacts was 0.36 eV off, which is worse than the 0.26 eV of predicting none, and had the right sign in only 7 of 18 pairs that differ by 0.2 eV or more. Three of the nitrides, including the worst miss, had an amorphous layer at the interface, which the calculation lacks, but it fails without them too. SiGe and interface energies are unchecked. So these values are this method's, and aren't known to be a real contact's.", "properties": {}}, "notes": ["every interface is clean and at 0 K; the search lets the outer 3 to 4 Å of each crystal mix, which for a reactive metal can take up most or all of the contact, as that may be only 11 Å thick", "the search is short and can miss the lowest arrangement, and the barriers have no image lowering or band bending", "the k-mesh is shifted to leave out the zone's centre, so states at a band's very edge aren't sampled; a negative barrier means that the Fermi level lies in the band, and its size is rough", "VASP supplied the band edges' small steps from the k-mesh to the true extrema, and the spin–orbit shift"], "caution": "Some of these results are doubtful; see the notes after them.", "electron_barrier_eV": 0.6, "hole_barrier_eV": 0.52, "hse06_band_gap_eV": 1.12, "interface_energy_J_per_m2": -1.15, "values_are": "means over the cells", "cells_without_a_result": 0, "barrier_standard_error_eV": 0.1, "barrier_standard_error_is": "from the 0.14 eV by which such a contact's cells usually scatter", "chemical_potentials_against_the_elements_eV": {"Si": 0.0, "Hf": -1.56, "Rh": -0.52}, "cells": [{"contact_face": "(111)", "contact_strains_percent": [6.1, 6.1], "area_angstrom2": 89.7, "formula": "Hf21Rh64Si110", "electron_barrier_eV": 0.53, "hole_barrier_eV": 0.58, "interface_energy_J_per_m2": -1.23, "depth_of_the_deepest_atom_whose_bonding_differs_from_the_bulks_angstrom": 4.0, "k_mesh": [4, 4, 1], "largest_force_eV_per_angstrom": 0.08, "relaxation_settled": true, "thickest_mixed_layer_angstrom": 3.5, "contact_atoms": 85, "contact_atoms_over_3.6_angstrom_from_the_semiconductors": 38, "structure_from_the_learned_potential": {"lattice_angstrom": [[-1.923, 9.993, 0.0], [-7.693, -6.662, 0.0], [1.056, 5.974, 38.679]], "species": ["Hf", "Rh", "Rh", "Rh", "Hf", "Rh", "Hf", "Rh", "Rh", "Rh", "Rh", "Rh", "Si", "Si", "Si", "Hf", "Hf", "Hf", "Rh", "Rh", "Rh", "Rh", "Rh", "Rh", "Rh", "Si", "Si", "Si", "Si", "Si", "Si", "Si", "Si", "Si", "Rh", "Rh", "Si", "Si", "Si", "Si", "Si", "Si", "Si", "Si", "Si", "Si", "Si", "Si", "Si", "Si", "Si", "Si", "Si", "Si", "Si", "Si", "Si", "Si", "Si", "Si", "Si", "Si", "Si", "Si", "Si", "Si", "Si", "Si", "Si", "Si", "Si", "Si", "Si", "Si", "Si", "Si", "Si", "Si", "Si", "Si", "Si", "Si", "Si", "Si", "Si", "Si", "Si", "Si", "Si", "Si", "Si", "Si", "Si", "Si", "Si", "Si", "Si", "Si", "Si", "Si", "Si", "Si", "Si", "Si", "Si", "Si", "Si", "Si", "Si", "Si", "Si", "Si", "Si", "Si", "Si", "Si", "Si", "Si", "Si", "Si", "Rh", "Rh", "Si", "Rh", "Si", "Si", "Si", "Si", "Si", "Si", "Si", "Si", "Rh", "Rh", "Rh", "Rh", "Rh", "Rh", "Hf", "Rh", "Hf", "Hf", "Si", "Si", "Si", "Si", "Si", "Rh", "Rh", "Rh", "Rh", "Rh", "Rh", "Rh", "Rh", "Rh", "Hf", "Hf", "Hf", "Hf", "Hf", "Hf", "Rh", "Rh", "Rh", "Rh", "Rh", "Rh", "Rh", "Rh", "Rh", "Hf", "Hf", "Hf", "Rh", "Rh", "Rh", "Rh", "Rh", "Rh", "Rh", "Rh", "Rh", "Hf", "Hf", "Hf", "Rh", "Rh", "Rh", "Rh", "Rh", "Rh", "Rh", "Rh", "Rh"], "cartesian_positions_angstrom": [[-3.324, 8.521, -14.83], [-0.503, 1.346, -14.778], [-3.277, 0.81, -14.778], [-8.111, 2.346, -14.763], [-5.24, 2.973, -14.666], [-2.392, 3.61, -14.72], [-7.138, -2.609, -14.687], [-1.335, 6.349, -14.743], [-4.262, -2.12, -14.734], [-6.071, 0.161, -14.698], [-7.234, 5.106, -14.68], [-4.306, 5.747, -14.676], [-9.326, 3.382, -13.022], [-3.554, -0.673, -13.008], [-2.807, 6.393, -12.917], [-2.098, 2.06, -12.744], [-7.567, 0.682, -12.733], [-6.028, 6.103, -12.713], [-1.082, 4.708, -12.436], [-6.99, 3.38, -12.311], [-6.994, -4.342, -12.308], [-5.741, -1.476, -12.336], [-4.748, 1.352, -12.229], [-3.972, 4.292, -12.083], [-1.416, -1.344, -11.734], [-8.658, 2.382, -10.767], [-5.39, 3.036, -10.689], [-3.767, -1.903, -10.815], [-3.938, 6.359, -10.648], [-0.747, 0.918, -10.664], [-3.236, 0.433, -10.561], [-7.376, -1.291, -10.628], [-5.955, -3.159, -10.51], [-2.203, 4.235, -10.476], [-1.508, 6.809, -10.386], [-8.176, 4.455, -9.791], [-7.694, -0.07, -8.386], [-5.679, 3.276, -8.326], [-3.835, 6.61, -8.29], [-1.914, 3.394, -8.278], [-3.77, 0.052, -8.257], [-7.684, -6.612, -8.184], [-5.757, -3.354, -8.153], [-1.901, 7.756, -7.552], [-3.8, -2.202, -7.496], [-5.775, 1.072, -7.526], [-1.902, 1.179, -7.437], [-7.687, -2.225, -7.43], [-3.83, 4.428, -7.432], [-7.584, 4.393, -7.43], [-7.693, -2.221, -5.104], [-1.923, 7.773, -5.104], [-5.77, 1.11, -5.104], [-7.693, 4.442, -5.104], [-1.923, 1.11, -5.104], [-3.846, 4.442, -5.104], [-3.846, -2.221, -5.104], [-5.77, -1.11, -4.318], [-7.693, 2.221, -4.318], [-3.846, 2.221, -4.318], [-5.77, 5.552, -4.318], [-7.693, -4.442, -4.318], [-1.923, 5.552, -4.318], [-1.923, -1.11, -4.318], [-5.77, -1.11, -1.963], [-7.693, 2.221, -1.963], [-3.846, 2.221, -1.963], [-5.77, 5.552, -1.963], [-7.693, -4.442, -1.963], [-1.923, 5.552, -1.963], [-1.923, -1.11, -1.963], [-3.846, 0.0, -1.178], [-5.77, 3.331, -1.178], [-1.923, 3.331, -1.178], [-3.846, 6.662, -1.178], [-5.77, -3.331, -1.178], [-7.693, 0.0, -1.178], [-1.923, 9.993, -1.178], [-3.846, 0.0, 1.178], [-5.77, 3.331, 1.178], [-1.923, 3.331, 1.178], [-3.846, 6.662, 1.178], [-5.77, -3.331, 1.178], [-7.693, 0.0, 1.178], [-1.923, 9.993, 1.178], [-1.923, 1.11, 1.963], [-3.846, 4.442, 1.963], [-7.693, -2.221, 1.963], [-1.923, 7.773, 1.963], [-3.846, -2.221, 1.963], [-5.77, 1.11, 1.963], [-7.693, 4.442, 1.963], [-1.923, 1.11, 4.318], [-3.846, 4.442, 4.318], [-7.693, -2.221, 4.318], [-1.923, 7.773, 4.318], [-3.846, -2.221, 4.318], [-5.77, 1.11, 4.318], [-7.693, 4.442, 4.318], [-7.693, -4.442, 5.104], [-1.923, 5.552, 5.104], [-5.77, -1.11, 5.104], [-7.693, 2.221, 5.104], [-1.923, -1.11, 5.104], [-3.846, 2.221, 5.104], [-5.77, 5.552, 5.104], [-7.739, 2.176, 7.394], [-3.855, 2.229, 7.437], [-1.919, -1.096, 7.473], [-7.703, -4.43, 7.488], [-5.833, -1.067, 7.488], [-5.725, 5.607, 7.526], [-1.924, 5.533, 7.514], [-5.833, 3.317, 8.058], [-9.578, 3.32, 8.205], [-5.781, -3.293, 8.258], [-3.861, 0.023, 8.199], [-1.963, 3.303, 8.309], [-7.764, 0.048, 8.408], [-3.761, 6.72, 8.398], [-3.175, 2.475, 10.2], [-6.614, 6.041, 10.235], [-5.927, 3.034, 10.33], [-1.871, 6.85, 10.388], [-9.3, 2.693, 10.464], [-5.351, -1.818, 10.78], [-2.588, 4.604, 10.824], [-3.863, 0.04, 10.579], [-7.073, -0.123, 10.777], [-6.728, -4.79, 10.896], [-4.28, 6.589, 10.955], [-1.322, 1.325, 11.015], [-1.85, -1.086, 11.494], [-4.826, 4.417, 11.787], [-5.403, 1.422, 11.9], [-7.533, 3.493, 11.982], [-6.191, -1.084, 12.894], [-2.449, 5.508, 12.96], [-8.47, 1.144, 12.887], [-7.713, -4.457, 13.006], [-4.792, -3.719, 13.039], [-3.051, 2.558, 13.053], [-3.767, -0.521, 13.159], [-3.82, 7.472, 13.395], [-1.108, 0.108, 13.392], [-8.127, -2.187, 13.608], [-5.853, 3.451, 13.713], [-3.608, -2.221, 15.0], [-2.686, 0.645, 15.054], [-2.448, 8.445, 15.05], [-6.367, -2.833, 15.113], [-8.32, -0.386, 15.104], [-7.375, 2.283, 15.114], [-1.712, 3.34, 15.19], [-6.41, 5.079, 15.317], [-4.411, 2.766, 15.331], [-5.535, 0.115, 15.326], [-3.622, 5.522, 15.41], [-7.265, -5.497, 15.449], [-2.259, -1.068, 17.367], [-8.017, -2.147, 17.366], [-6.132, 3.352, 17.479], [-1.334, 1.702, 17.381], [-7.084, 0.609, 17.388], [-5.157, 6.226, 17.44], [-6.108, -4.329, 17.469], [-4.191, 1.087, 17.439], [-2.252, 6.729, 17.359], [-8.99, 2.789, 17.434], [-5.136, -1.608, 17.347], [-3.193, 3.934, 17.457], [-4.8, -3.26, 19.62], [-2.923, 2.238, 19.613], [-8.682, 1.174, 19.596], [-3.847, -0.554, 19.575], [-1.918, 5.046, 19.561], [-7.71, 3.977, 19.607], [-1.009, 0.06, 19.564], [-6.762, -1.065, 19.544], [-4.818, 4.489, 19.594], [-3.826, 7.293, 19.571], [-7.744, -3.82, 19.562], [-5.819, 1.705, 19.6], [-7.422, -5.473, 21.719], [-5.474, 0.029, 21.708], [-3.529, 5.587, 21.711], [-6.447, -2.723, 21.747], [-4.545, 2.795, 21.779], [-2.613, 8.44, 21.765], [-3.469, -2.18, 21.783], [-1.622, 3.373, 21.766], [-7.408, 2.337, 21.773], [-6.388, 5.031, 21.791], [-2.609, 0.568, 21.794], [-8.341, -0.512, 21.743]]}, "structure_relaxed_in_r2scan": {"lattice_angstrom": [[-1.923, 9.993, 0.0], [-7.693, -6.662, 0.0], [1.038, 6.01, 38.66]], "species": ["Hf", "Rh", "Rh", "Rh", "Hf", "Rh", "Hf", "Rh", "Rh", "Rh", "Rh", "Rh", "Si", "Si", "Si", "Hf", "Hf", "Hf", "Rh", "Rh", "Rh", "Rh", "Rh", "Rh", "Rh", "Si", "Si", "Si", "Si", "Si", "Si", "Si", "Si", "Si", "Rh", "Rh", "Si", "Si", "Si", "Si", "Si", "Si", "Si", "Si", "Si", "Si", "Si", "Si", "Si", "Si", "Si", "Si", "Si", "Si", "Si", "Si", "Si", "Si", "Si", "Si", "Si", "Si", "Si", "Si", "Si", "Si", "Si", "Si", "Si", "Si", "Si", "Si", "Si", "Si", "Si", "Si", "Si", "Si", "Si", "Si", "Si", "Si", "Si", "Si", "Si", "Si", "Si", "Si", "Si", "Si", "Si", "Si", "Si", "Si", "Si", "Si", "Si", "Si", "Si", "Si", "Si", "Si", "Si", "Si", "Si", "Si", "Si", "Si", "Si", "Si", "Si", "Si", "Si", "Si", "Si", "Si", "Si", "Si", "Si", "Si", "Rh", "Rh", "Si", "Rh", "Si", "Si", "Si", "Si", "Si", "Si", "Si", "Si", "Rh", "Rh", "Rh", "Rh", "Rh", "Rh", "Hf", "Rh", "Hf", "Hf", "Si", "Si", "Si", "Si", "Si", "Rh", "Rh", "Rh", "Rh", "Rh", "Rh", "Rh", "Rh", "Rh", "Hf", "Hf", "Hf", "Hf", "Hf", "Hf", "Rh", "Rh", "Rh", "Rh", "Rh", "Rh", "Rh", "Rh", "Rh", "Hf", "Hf", "Hf", "Rh", "Rh", "Rh", "Rh", "Rh", "Rh", "Rh", "Rh", "Rh", "Hf", "Hf", "Hf", "Rh", "Rh", "Rh", "Rh", "Rh", "Rh", "Rh", "Rh", "Rh"], "cartesian_positions_angstrom": [[-3.331, 8.492, -14.812], [-0.507, 1.334, -14.764], [-3.313, 0.756, -14.775], [-8.13, 2.322, -14.757], [-5.246, 2.934, -14.657], [-2.38, 3.552, -14.673], [-7.146, -2.637, -14.687], [-1.352, 6.302, -14.736], [-4.286, -2.139, -14.712], [-6.104, 0.13, -14.668], [-7.25, 5.071, -14.676], [-4.299, 5.71, -14.658], [-9.318, 3.38, -13.03], [-3.628, -0.692, -13.009], [-2.809, 6.306, -12.926], [-2.124, 1.959, -12.692], [-7.603, 0.643, -12.71], [-6.065, 6.015, -12.683], [-1.065, 4.652, -12.433], [-6.997, 3.314, -12.317], [-6.987, -4.36, -12.32], [-5.779, -1.542, -12.311], [-4.794, 1.31, -12.204], [-3.936, 4.245, -12.075], [-1.429, -1.349, -11.712], [-8.663, 2.354, -10.754], [-5.401, 3.04, -10.675], [-3.784, -1.985, -10.834], [-3.975, 6.307, -10.681], [-0.716, 0.896, -10.641], [-3.268, 0.348, -10.569], [-7.418, -1.307, -10.598], [-6.004, -3.182, -10.514], [-2.16, 4.142, -10.477], [-1.558, 6.771, -10.355], [-8.137, 4.408, -9.794], [-7.726, -0.066, -8.372], [-5.7, 3.286, -8.332], [-3.827, 6.616, -8.299], [-1.915, 3.387, -8.251], [-3.805, 0.054, -8.262], [-7.695, -6.596, -8.172], [-5.761, -3.348, -8.166], [-1.91, 7.777, -7.523], [-3.804, -2.197, -7.501], [-5.801, 1.078, -7.528], [-1.923, 1.165, -7.438], [-7.681, -2.222, -7.424], [-3.84, 4.431, -7.436], [-7.61, 4.405, -7.424], [-7.693, -2.221, -5.104], [-1.923, 7.773, -5.104], [-5.77, 1.11, -5.104], [-7.693, 4.442, -5.104], [-1.923, 1.11, -5.104], [-3.846, 4.442, -5.104], [-3.846, -2.221, -5.104], [-5.77, -1.11, -4.318], [-7.693, 2.221, -4.318], [-3.846, 2.221, -4.318], [-5.77, 5.552, -4.318], [-7.693, -4.442, -4.318], [-1.923, 5.552, -4.318], [-1.923, -1.11, -4.318], [-5.77, -1.11, -1.963], [-7.693, 2.221, -1.963], [-3.846, 2.221, -1.963], [-5.77, 5.552, -1.963], [-7.693, -4.442, -1.963], [-1.923, 5.552, -1.963], [-1.923, -1.11, -1.963], [-3.846, 0.0, -1.178], [-5.77, 3.331, -1.178], [-1.923, 3.331, -1.178], [-3.846, 6.662, -1.178], [-5.77, -3.331, -1.178], [-7.693, 0.0, -1.178], [-1.923, 9.993, -1.178], [-3.846, 0.0, 1.178], [-5.77, 3.331, 1.178], [-1.923, 3.331, 1.178], [-3.846, 6.662, 1.178], [-5.77, -3.331, 1.178], [-7.693, 0.0, 1.178], [-1.923, 9.993, 1.178], [-1.923, 1.11, 1.963], [-3.846, 4.442, 1.963], [-7.693, -2.221, 1.963], [-1.923, 7.773, 1.963], [-3.846, -2.221, 1.963], [-5.77, 1.11, 1.963], [-7.693, 4.442, 1.963], [-1.923, 1.11, 4.318], [-3.846, 4.442, 4.318], [-7.693, -2.221, 4.318], [-1.923, 7.773, 4.318], [-3.846, -2.221, 4.318], [-5.77, 1.11, 4.318], [-7.693, 4.442, 4.318], [-7.693, -4.442, 5.104], [-1.923, 5.552, 5.104], [-5.77, -1.11, 5.104], [-7.693, 2.221, 5.104], [-1.923, -1.11, 5.104], [-3.846, 2.221, 5.104], [-5.77, 5.552, 5.104], [-7.719, 2.163, 7.386], [-3.844, 2.234, 7.425], [-1.906, -1.094, 7.477], [-7.689, -4.43, 7.494], [-5.807, -1.053, 7.496], [-5.725, 5.604, 7.522], [-1.906, 5.525, 7.524], [-5.821, 3.304, 8.089], [-9.55, 3.309, 8.184], [-5.776, -3.279, 8.251], [-3.835, 0.045, 8.236], [-1.95, 3.288, 8.328], [-7.736, 0.034, 8.409], [-3.754, 6.711, 8.368], [-3.156, 2.483, 10.23], [-6.64, 6.065, 10.222], [-5.888, 2.997, 10.371], [-1.831, 6.883, 10.41], [-9.274, 2.724, 10.452], [-5.306, -1.78, 10.792], [-2.582, 4.636, 10.796], [-3.824, 0.091, 10.633], [-7.004, -0.076, 10.802], [-6.701, -4.843, 10.931], [-4.266, 6.621, 10.861], [-1.305, 1.311, 11.042], [-1.809, -1.094, 11.485], [-4.832, 4.504, 11.724], [-5.33, 1.433, 12.025], [-7.494, 3.451, 12.009], [-6.222, -1.078, 12.898], [-2.461, 5.543, 12.934], [-8.447, 1.091, 12.87], [-7.711, -4.444, 13.03], [-4.92, -3.676, 13.022], [-2.924, 2.714, 13.053], [-3.779, -0.504, 13.155], [-3.933, 7.451, 13.379], [-1.138, 0.108, 13.403], [-8.154, -2.187, 13.568], [-5.804, 3.584, 13.673], [-3.662, -2.214, 14.995], [-2.716, 0.656, 15.024], [-2.47, 8.413, 14.987], [-6.402, -2.824, 15.121], [-8.32, -0.407, 15.101], [-7.367, 2.315, 15.02], [-1.68, 3.362, 15.232], [-6.451, 5.082, 15.309], [-4.448, 2.745, 15.263], [-5.55, 0.1, 15.343], [-3.645, 5.516, 15.408], [-7.274, -5.503, 15.464], [-2.276, -1.073, 17.346], [-8.024, -2.143, 17.4], [-6.145, 3.335, 17.46], [-1.358, 1.685, 17.373], [-7.122, 0.631, 17.378], [-5.184, 6.235, 17.413], [-6.136, -4.302, 17.471], [-4.176, 1.098, 17.423], [-2.269, 6.719, 17.332], [-9.002, 2.755, 17.383], [-5.137, -1.617, 17.351], [-3.234, 3.899, 17.436], [-4.828, -3.26, 19.626], [-2.928, 2.246, 19.615], [-8.705, 1.162, 19.594], [-3.872, -0.545, 19.573], [-1.956, 5.041, 19.563], [-7.734, 3.972, 19.573], [-1.012, 0.044, 19.546], [-6.78, -1.055, 19.548], [-4.845, 4.488, 19.575], [-3.855, 7.279, 19.556], [-7.768, -3.834, 19.577], [-5.834, 1.706, 19.587], [-7.447, -5.496, 21.709], [-5.496, 0.018, 21.693], [-3.57, 5.581, 21.695], [-6.477, -2.724, 21.747], [-4.554, 2.781, 21.76], [-2.615, 8.438, 21.755], [-3.491, -2.19, 21.776], [-1.656, 3.365, 21.784], [-7.457, 2.336, 21.749], [-6.416, 5.036, 21.77], [-2.634, 0.584, 21.773], [-8.37, -0.51, 21.751]]}}, {"contact_face": "(111)", "contact_strains_percent": [6.1, 6.1], "area_angstrom2": 89.7, "formula": "Hf21Rh64Si106", "electron_barrier_eV": 0.67, "hole_barrier_eV": 0.45, "interface_energy_J_per_m2": -1.08, "rough_electron_barriers_at_the_semiconductors_upper_and_lower_faces_from_the_field_in_its_middle_eV": [0.83, 0.51], "depth_of_the_deepest_atom_whose_bonding_differs_from_the_bulks_angstrom": 3.9, "k_mesh": [4, 4, 1], "largest_force_eV_per_angstrom": 0.034, "relaxation_settled": true, "thickest_mixed_layer_angstrom": 3.6, "contact_atoms": 85, "contact_atoms_over_3.6_angstrom_from_the_semiconductors": 42, "structure_from_the_learned_potential": {"lattice_angstrom": [[-1.923, 9.993, 0.0], [-7.693, -6.662, 0.0], [-3.53, -2.985, 38.056]], "species": ["Hf", "Hf", "Rh", "Rh", "Hf", "Rh", "Rh", "Rh", "Rh", "Rh", "Rh", "Rh", "Si", "Si", "Si", "Hf", "Hf", "Hf", "Rh", "Rh", "Rh", "Rh", "Rh", "Rh", "Rh", "Si", "Si", "Si", "Rh", "Si", "Si", "Si", "Si", "Rh", "Rh", "Si", "Si", "Si", "Si", "Si", "Si", "Si", "Si", "Si", "Si", "Si", "Si", "Si", "Si", "Si", "Si", "Si", "Si", "Si", "Si", "Si", "Si", "Si", "Si", "Si", "Si", "Si", "Si", "Si", "Si", "Si", "Si", "Si", "Si", "Si", "Si", "Si", "Si", "Si", "Si", "Si", "Si", "Si", "Si", "Si", "Si", "Si", "Si", "Si", "Si", "Si", "Si", "Si", "Si", "Si", "Si", "Si", "Si", "Si", "Si", "Si", "Si", "Si", "Si", "Si", "Si", "Si", "Si", "Si", "Si", "Si", "Si", "Si", "Si", "Si", "Si", "Si", "Si", "Si", "Si", "Si", "Si", "Si", "Si", "Si", "Si", "Si", "Si", "Si", "Si", "Rh", "Si", "Rh", "Si", "Rh", "Si", "Rh", "Rh", "Rh", "Rh", "Rh", "Rh", "Hf", "Hf", "Hf", "Si", "Si", "Si", "Rh", "Rh", "Rh", "Rh", "Rh", "Rh", "Rh", "Rh", "Rh", "Hf", "Hf", "Hf", "Hf", "Hf", "Hf", "Rh", "Rh", "Rh", "Rh", "Rh", "Rh", "Rh", "Rh", "Rh", "Hf", "Hf", "Hf", "Rh", "Rh", "Rh", "Rh", "Rh", "Rh", "Rh", "Rh", "Rh", "Hf", "Hf", "Hf", "Rh", "Rh", "Rh", "Rh", "Rh", "Rh", "Rh", "Rh", "Rh"], "cartesian_positions_angstrom": [[-1.984, 0.893, -14.687], [-7.743, -0.278, -14.63], [-6.787, -4.857, -14.79], [-2.184, 8.324, -14.618], [-5.672, 5.278, -14.516], [-2.903, -1.989, -14.55], [-6.714, 2.438, -14.497], [-1.087, 3.582, -14.497], [-2.89, 5.65, -14.473], [-5.815, -2.453, -14.428], [-3.974, 2.989, -14.426], [-4.857, 0.268, -14.435], [-8.722, 3.291, -13.603], [-3.571, -0.771, -12.681], [-6.194, -1.461, -12.384], [-3.183, 7.138, -12.433], [-7.499, -4.046, -12.381], [-5.359, 1.69, -12.325], [-2.55, 2.314, -12.285], [-8.668, -1.323, -12.206], [-4.11, -3.058, -12.216], [-1.165, -0.135, -12.218], [-8.274, 1.522, -12.106], [-7.096, 4.179, -12.079], [-3.996, 4.534, -11.994], [-2.962, 0.655, -10.73], [-8.93, 3.315, -10.721], [-1.968, 3.89, -10.684], [-4.896, -0.569, -10.642], [-7.322, 0.021, -10.608], [-5.29, -4.031, -10.465], [-4.757, 6.14, -10.351], [-5.563, 3.902, -10.348], [-7.113, -2.51, -10.148], [-1.033, 1.633, -9.941], [-3.992, -0.07, -8.37], [-9.528, 3.349, -8.356], [-1.905, 3.38, -8.317], [-7.711, 0.007, -8.279], [-3.934, 6.648, -8.224], [-5.794, -3.356, -8.207], [-5.75, 3.3, -8.13], [-2.007, 1.063, -7.612], [-1.97, 7.782, -7.546], [-7.721, -2.197, -7.455], [-5.8, 1.07, -7.436], [-3.895, -2.215, -7.437], [-3.831, 4.429, -7.43], [-7.684, 4.425, -7.417], [-7.693, -2.221, -5.104], [-1.923, 7.773, -5.104], [-5.77, 1.11, -5.104], [-7.693, 4.442, -5.104], [-1.923, 1.11, -5.104], [-3.846, 4.442, -5.104], [-3.846, -2.221, -5.104], [-5.77, -1.11, -4.318], [-7.693, 2.221, -4.318], [-3.846, 2.221, -4.318], [-5.77, 5.552, -4.318], [-7.693, -4.442, -4.318], [-1.923, 5.552, -4.318], [-1.923, -1.11, -4.318], [-5.77, -1.11, -1.963], [-7.693, 2.221, -1.963], [-3.846, 2.221, -1.963], [-5.77, 5.552, -1.963], [-7.693, -4.442, -1.963], [-1.923, 5.552, -1.963], [-1.923, -1.11, -1.963], [-3.846, 0.0, -1.178], [-5.77, 3.331, -1.178], [-1.923, 3.331, -1.178], [-3.846, 6.662, -1.178], [-5.77, -3.331, -1.178], [-7.693, 0.0, -1.178], [-1.923, 9.993, -1.178], [-3.846, 0.0, 1.178], [-5.77, 3.331, 1.178], [-1.923, 3.331, 1.178], [-3.846, 6.662, 1.178], [-5.77, -3.331, 1.178], [-7.693, 0.0, 1.178], [-1.923, 9.993, 1.178], [-1.923, 1.11, 1.963], [-3.846, 4.442, 1.963], [-7.693, -2.221, 1.963], [-1.923, 7.773, 1.963], [-3.846, -2.221, 1.963], [-5.77, 1.11, 1.963], [-7.693, 4.442, 1.963], [-1.923, 1.11, 4.318], [-3.846, 4.442, 4.318], [-7.693, -2.221, 4.318], [-1.923, 7.773, 4.318], [-3.846, -2.221, 4.318], [-5.77, 1.11, 4.318], [-7.693, 4.442, 4.318], [-7.693, -4.442, 5.104], [-1.923, 5.552, 5.104], [-5.77, -1.11, 5.104], [-7.693, 2.221, 5.104], [-1.923, -1.11, 5.104], [-3.846, 2.221, 5.104], [-5.77, 5.552, 5.104], [-1.978, -1.1, 7.429], [-5.79, -1.121, 7.401], [-3.851, 2.279, 7.454], [-5.755, 5.53, 7.467], [-1.932, 5.594, 7.479], [-7.708, 2.226, 7.523], [-7.749, -4.426, 7.553], [-3.903, 0.054, 8.127], [-5.738, -3.343, 8.211], [-0.091, -0.033, 8.288], [-7.668, -0.02, 8.353], [-3.9, 6.709, 8.315], [-5.754, 3.34, 8.317], [-1.967, 3.41, 8.433], [-8.159, -2.638, 10.365], [-4.456, -0.182, 10.375], [-5.305, -2.624, 10.41], [-2.711, 9.292, 10.496], [-3.186, 6.106, 10.54], [-8.738, 0.688, 10.59], [-6.873, -0.728, 10.694], [-5.304, 3.408, 10.68], [-2.975, -2.112, 10.787], [-7.845, 2.882, 10.916], [-2.792, 3.619, 10.873], [-1.148, 2.392, 12.065], [-4.861, 1.494, 12.064], [-4.462, 5.413, 12.337], [-6.683, -3.134, 12.311], [-7.64, -6.207, 12.435], [-2.673, 7.745, 12.452], [-7.622, 1.295, 12.684], [-2.717, -0.124, 12.635], [-1.288, 5.405, 12.755], [-6.929, 4.478, 12.811], [-4.168, -2.757, 12.777], [-6.011, -0.658, 12.917], [-3.553, 3.269, 13.164], [-4.231, -1.067, 14.571], [-5.217, 3.926, 14.767], [-7.182, -1.573, 14.75], [-3.213, 1.584, 14.728], [-1.265, -0.534, 14.739], [-5.147, -3.82, 14.749], [-8.086, 3.283, 14.794], [-9.068, 0.547, 14.824], [-2.312, 4.442, 14.864], [-7.953, -4.414, 14.831], [-4.102, 6.765, 14.846], [-6.114, 1.268, 14.969], [-9.381, 2.23, 17.003], [-3.628, 3.289, 17.016], [-5.528, -2.189, 16.965], [-7.445, 0.024, 16.97], [-1.627, 1.147, 16.933], [-5.488, 5.608, 16.945], [-4.519, 0.523, 16.958], [-6.451, -4.962, 16.949], [-2.646, 6.119, 17.002], [-6.474, 2.845, 17.025], [-8.394, -2.789, 16.974], [-2.633, -1.618, 16.937], [-2.888, 0.046, 19.136], [-6.77, 4.508, 19.15], [-8.716, -1.074, 19.158], [-2.972, 7.782, 19.17], [-4.863, 2.185, 19.169], [-6.794, -3.289, 19.134], [-7.755, 1.676, 19.163], [-1.99, 2.791, 19.158], [-3.9, -2.733, 19.127], [-7.696, -6.036, 19.133], [-3.923, 5.013, 19.154], [-5.843, -0.533, 19.126], [-6.207, 1.079, 21.337], [-8.081, -4.401, 21.313], [-4.267, 6.64, 21.303], [-4.29, -1.075, 21.265], [-8.016, 3.335, 21.338], [-2.314, 4.479, 21.334], [-1.122, -0.492, 21.294], [-5.154, 3.83, 21.315], [-7.167, -1.637, 21.337], [-3.236, 1.662, 21.364], [-5.207, -3.844, 21.304], [-9.052, 0.586, 21.371]]}, "structure_relaxed_in_r2scan": {"lattice_angstrom": [[-1.923, 9.993, 0.0], [-7.693, -6.662, 0.0], [-3.482, -2.994, 38.046]], "species": ["Hf", "Hf", "Rh", "Rh", "Hf", "Rh", "Rh", "Rh", "Rh", "Rh", "Rh", "Rh", "Si", "Si", "Si", "Hf", "Hf", "Hf", "Rh", "Rh", "Rh", "Rh", "Rh", "Rh", "Rh", "Si", "Si", "Si", "Rh", "Si", "Si", "Si", "Si", "Rh", "Rh", "Si", "Si", "Si", "Si", "Si", "Si", "Si", "Si", "Si", "Si", "Si", "Si", "Si", "Si", "Si", "Si", "Si", "Si", "Si", "Si", "Si", "Si", "Si", "Si", "Si", "Si", "Si", "Si", "Si", "Si", "Si", "Si", "Si", "Si", "Si", "Si", "Si", "Si", "Si", "Si", "Si", "Si", "Si", "Si", "Si", "Si", "Si", "Si", "Si", "Si", "Si", "Si", "Si", "Si", "Si", "Si", "Si", "Si", "Si", "Si", "Si", "Si", "Si", "Si", "Si", "Si", "Si", "Si", "Si", "Si", "Si", "Si", "Si", "Si", "Si", "Si", "Si", "Si", "Si", "Si", "Si", "Si", "Si", "Si", "Si", "Si", "Si", "Si", "Si", "Si", "Rh", "Si", "Rh", "Si", "Rh", "Si", "Rh", "Rh", "Rh", "Rh", "Rh", "Rh", "Hf", "Hf", "Hf", "Si", "Si", "Si", "Rh", "Rh", "Rh", "Rh", "Rh", "Rh", "Rh", "Rh", "Rh", "Hf", "Hf", "Hf", "Hf", "Hf", "Hf", "Rh", "Rh", "Rh", "Rh", "Rh", "Rh", "Rh", "Rh", "Rh", "Hf", "Hf", "Hf", "Rh", "Rh", "Rh", "Rh", "Rh", "Rh", "Rh", "Rh", "Rh", "Hf", "Hf", "Hf", "Rh", "Rh", "Rh", "Rh", "Rh", "Rh", "Rh", "Rh", "Rh"], "cartesian_positions_angstrom": [[-1.988, 0.906, -14.678], [-7.766, -0.268, -14.627], [-6.785, -4.899, -14.773], [-2.198, 8.31, -14.591], [-5.69, 5.26, -14.527], [-2.925, -1.982, -14.55], [-6.736, 2.454, -14.46], [-1.096, 3.583, -14.484], [-2.897, 5.649, -14.436], [-5.849, -2.485, -14.412], [-3.987, 2.995, -14.387], [-4.878, 0.252, -14.446], [-8.763, 3.28, -13.562], [-3.621, -0.779, -12.71], [-6.236, -1.511, -12.376], [-3.194, 7.159, -12.405], [-7.508, -4.067, -12.376], [-5.374, 1.707, -12.315], [-2.56, 2.286, -12.272], [-8.696, -1.346, -12.193], [-4.1, -3.078, -12.241], [-1.206, -0.128, -12.218], [-8.276, 1.498, -12.109], [-7.11, 4.176, -12.062], [-4.012, 4.534, -11.966], [-2.987, 0.628, -10.712], [-8.953, 3.286, -10.73], [-1.983, 3.861, -10.665], [-4.907, -0.596, -10.672], [-7.324, -0.007, -10.607], [-5.291, -4.001, -10.486], [-4.772, 6.16, -10.354], [-5.584, 3.911, -10.343], [-7.106, -2.521, -10.128], [-1.053, 1.614, -9.949], [-3.958, -0.066, -8.382], [-9.522, 3.333, -8.362], [-1.924, 3.369, -8.294], [-7.704, 0.007, -8.278], [-3.922, 6.652, -8.227], [-5.788, -3.367, -8.189], [-5.757, 3.293, -8.125], [-1.99, 1.054, -7.59], [-1.956, 7.778, -7.531], [-7.724, -2.211, -7.457], [-5.784, 1.06, -7.442], [-3.886, -2.219, -7.44], [-3.848, 4.434, -7.426], [-7.694, 4.415, -7.413], [-7.693, -2.221, -5.104], [-1.923, 7.773, -5.104], [-5.77, 1.11, -5.104], [-7.693, 4.442, -5.104], [-1.923, 1.11, -5.104], [-3.846, 4.442, -5.104], [-3.846, -2.221, -5.104], [-5.77, -1.11, -4.318], [-7.693, 2.221, -4.318], [-3.846, 2.221, -4.318], [-5.77, 5.552, -4.318], [-7.693, -4.442, -4.318], [-1.923, 5.552, -4.318], [-1.923, -1.11, -4.318], [-5.77, -1.11, -1.963], [-7.693, 2.221, -1.963], [-3.846, 2.221, -1.963], [-5.77, 5.552, -1.963], [-7.693, -4.442, -1.963], [-1.923, 5.552, -1.963], [-1.923, -1.11, -1.963], [-3.846, 0.0, -1.178], [-5.77, 3.331, -1.178], [-1.923, 3.331, -1.178], [-3.846, 6.662, -1.178], [-5.77, -3.331, -1.178], [-7.693, 0.0, -1.178], [-1.923, 9.993, -1.178], [-3.846, 0.0, 1.178], [-5.77, 3.331, 1.178], [-1.923, 3.331, 1.178], [-3.846, 6.662, 1.178], [-5.77, -3.331, 1.178], [-7.693, 0.0, 1.178], [-1.923, 9.993, 1.178], [-1.923, 1.11, 1.963], [-3.846, 4.442, 1.963], [-7.693, -2.221, 1.963], [-1.923, 7.773, 1.963], [-3.846, -2.221, 1.963], [-5.77, 1.11, 1.963], [-7.693, 4.442, 1.963], [-1.923, 1.11, 4.318], [-3.846, 4.442, 4.318], [-7.693, -2.221, 4.318], [-1.923, 7.773, 4.318], [-3.846, -2.221, 4.318], [-5.77, 1.11, 4.318], [-7.693, 4.442, 4.318], [-7.693, -4.442, 5.104], [-1.923, 5.552, 5.104], [-5.77, -1.11, 5.104], [-7.693, 2.221, 5.104], [-1.923, -1.11, 5.104], [-3.846, 2.221, 5.104], [-5.77, 5.552, 5.104], [-1.979, -1.105, 7.43], [-5.801, -1.113, 7.404], [-3.857, 2.282, 7.466], [-5.765, 5.53, 7.461], [-1.918, 5.575, 7.45], [-7.718, 2.217, 7.523], [-7.754, -4.407, 7.54], [-3.905, 0.053, 8.128], [-5.736, -3.334, 8.222], [-0.09, -0.017, 8.267], [-7.687, -0.026, 8.348], [-3.861, 6.673, 8.255], [-5.77, 3.341, 8.329], [-1.964, 3.42, 8.429], [-8.192, -2.662, 10.5], [-4.506, -0.203, 10.346], [-5.369, -2.608, 10.434], [-2.72, 9.422, 10.497], [-3.222, 6.128, 10.5], [-8.777, 0.729, 10.562], [-6.924, -0.706, 10.721], [-5.281, 3.472, 10.676], [-3.05, -2.101, 10.818], [-7.879, 2.939, 10.863], [-2.786, 3.658, 10.893], [-1.293, 2.461, 12.384], [-4.938, 1.46, 12.027], [-4.503, 5.443, 12.302], [-6.718, -3.102, 12.365], [-7.665, -6.187, 12.465], [-2.697, 7.804, 12.377], [-7.656, 1.379, 12.644], [-2.753, -0.133, 12.607], [-1.349, 5.47, 12.768], [-6.956, 4.467, 12.812], [-4.209, -2.756, 12.787], [-6.074, -0.652, 12.95], [-3.722, 3.274, 13.093], [-4.264, -1.059, 14.562], [-5.222, 3.955, 14.77], [-7.19, -1.578, 14.774], [-3.172, 1.611, 14.653], [-1.276, -0.558, 14.73], [-5.138, -3.806, 14.753], [-8.088, 3.262, 14.8], [-9.058, 0.589, 14.796], [-2.32, 4.355, 14.806], [-7.88, -4.429, 14.915], [-4.086, 6.746, 14.843], [-6.1, 1.291, 14.952], [-9.379, 2.209, 17.022], [-3.615, 3.28, 17.016], [-5.508, -2.196, 16.977], [-7.419, 0.032, 16.954], [-1.636, 1.136, 16.935], [-5.471, 5.626, 16.948], [-4.489, 0.531, 16.922], [-6.383, -5.0, 16.985], [-2.601, 6.072, 16.973], [-6.455, 2.822, 17.025], [-8.393, -2.779, 16.99], [-2.632, -1.609, 16.925], [-2.873, 0.05, 19.136], [-6.726, 4.507, 19.162], [-8.677, -1.055, 19.155], [-2.963, 7.771, 19.16], [-4.836, 2.173, 19.167], [-6.784, -3.295, 19.142], [-7.732, 1.686, 19.163], [-1.975, 2.8, 19.156], [-3.878, -2.724, 19.129], [-7.695, -6.033, 19.132], [-3.892, 4.994, 19.148], [-5.813, -0.528, 19.123], [-6.196, 1.06, 21.336], [-8.059, -4.425, 21.31], [-4.23, 6.616, 21.291], [-4.243, -1.082, 21.274], [-7.98, 3.324, 21.334], [-2.279, 4.486, 21.331], [-1.127, -0.497, 21.285], [-5.133, 3.818, 21.314], [-7.132, -1.645, 21.342], [-3.203, 1.661, 21.372], [-5.179, -3.844, 21.311], [-9.032, 0.558, 21.356]]}}], "notes_on_the_results": {"notes": ["in all of its cells the two crystals have mixed, so the interface isn't abrupt: the barrier there is that of the mixed layer found, and not of the contact's own crystal and face, and the interface energy includes the heat of that reaction, as far as this thin cell and short search let it go"]}, "run_times": ["structure search with the learned potential PET-MAD, 3 runs (191 to 244 atoms): 722 to 1,421 s each on 16 vCPUs (AMD EPYC).", "r²SCAN relaxation in our DFT code, 2 runs (191 to 195 atoms): 255 to 512 s each on 16 vCPUs (AMD EPYC).", "r²SCAN single point in our DFT code (195 atoms): 1,169 s on 60 vCPUs (AMD EPYC).", "r²SCAN single point in our DFT code (191 atoms): 249 s on 60 vCPUs (AMD EPYC)."]}